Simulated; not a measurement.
{"formula": "K3Sc2HfTe6", "space_group": "C2/m", "property": "plasma frequency and Fermi velocity", "method": {"name": "r²SCAN+rVV10", "program": "The DFT code and BoltzTraP2 26.3.1", "known_error": "In our tests on 28 metals, its plasma frequencies missed the measured ones by 13% in the median and were mostly too high, most of all in the magnets Fe and FeSn, at 1.7 and 2.6 times the measured."}, "notes": ["BoltzTraP2 interpolated the bands from 1208 irreducible k-points. The sums over the Fermi surface are at 300 K, without spin–orbit coupling. The plasma frequency is Drude's, unscreened. All electrons are taken to have one mean free path λ, which isn't calculated. Correlations that make electrons heavier are left out."], "structure": {"cell": {"a": 7.321, "b": 12.682, "c": 8.481, "beta": 106.73}, "sites": [["K", "2a", 0, 0, 0], ["K", "4g", 0, 0.3317, 0], ["Sc", "4h", 0, 0.1664, 0.5], ["Hf", "2d", 0, 0.5, 0.5], ["Te", "4i", 0.2383, 0, 0.703], ["Te", "8j", 0.2322, 0.3352, 0.7023]], "relaxed_in": "r²SCAN+rVV10", "starting_structure": "a calculated one from the Alexandria database"}, "values": {"plasma_frequency_eV": 1.94, "rms_fermi_velocity_1e5_m_per_s": 3.18, "resistivity_times_mean_free_path_1e-16_ohm_m2": 44.0, "lowest_plasma_frequency_eV": 0.89, "highest_plasma_frequency_eV": 2.29, "resistivity_times_mean_free_path_along_best_axis_1e-16_ohm_m2": 31.7, "resistivity_times_mean_free_path_along_worst_axis_1e-16_ohm_m2": 181}, "ground_state": {"method": "r²SCAN+rVV10", "program": "dft", "energy_above_hull_meV_per_atom": 16, "magnetic_order": "none"}, "notes_on_the_results": {"notes": ["The plasma frequency is 2.29 eV along b, 2.29 along a and 0.89 normal to the ab plane, with a root mean square of 1.94. On their own k-mesh, these sums have 0.45 states per eV and atom at the Fermi level.", "The resistivity times λ is 31.7 × 10⁻¹⁶ Ω m² along a, 32.0 along b and 181 normal to the ab plane, with a harmonic mean of 44.0.", "The remaining notes are on the crystal's structure and ground state.", "The ground state's Fermi level lies about 0.3 eV above a gap of about 1.0 eV, with 1 electron between them for every 12 atoms."]}, "run_times": {"this_property": ["r²SCAN+rVV10 single point with band energies, 7 runs (12 atoms, 108 k-points): from 15 s (bands at 72 k-points) to 86 s (bands at 1,208 k-points) on 16 vCPUs (Intel Xeon), summing to 5.2 min.", "BoltzTraP2, band interpolation and Boltzmann transport, 4 runs (12 atoms, 3 bands): from 2 s (72 irreducible k-points) to 12 s (1,208 irreducible k-points) on 4 vCPUs (AMD EPYC), summing to 18 s.", "Together these used 85 vCPU-minutes."]}}